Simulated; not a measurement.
{"material": "amorphous SiO₂/largely crystalline HfO₂ with an oxide layer of 50% Y and 50% Zr", "family": "dipole layers between amorphous silica and largely crystalline hafnia", "design": {"dopant": "Y", "codopant": "Zr", "share": 50}, "added_cations_1e14_per_cm2": {"Y": 3.63, "Zr": 3.63}, "method": "Learned potentials made this structure. NEP89 quenched the two films, and PET-MAD relaxed them, and then, with every mass set to 25 u, melted the middle of the stack at 5000 K, held it at 3200 K for 4.5 ps, cooled it to 1400 K in 9 ps and then to 100 K, and relaxed it. r²SCAN at 500 eV (PAW, Γ point, dipole correction) then relaxed it for up to 12 steps, towards 0.12 eV/Å. Atoms tagged 0 stayed where the potentials put them, and those tagged 2 moved as one body. The undoped stacks' and crystalline oxides' values were calculated beforehand in the DFT code, with the same PAW files. A threshold shift is the vacuum step of a blank, which is the same stack with a layer of HfO₂, less this stack's.", "check_against_measurements": "This method missed its check: for six elements, differences between mean shifts were 0.32 V off, where 0.25 was allowed and predicting no change gives 0.44. That supports a large change's direction, and not its size. The other quantities are unchecked. Measured with Y alone, in other stacks: −0.14 V for 0.1 nm of its oxide, and −0.22 V for 0.7 nm (Zheng et al., IEEE Transactions on Electron Devices, 2022). No measured shift was compared for Zr.", "limits": "There is no silicon channel, gate metal or fixed charge, and the layer was put at the interface by hand. The potentials have no explicit long-range electrostatics. PET-MAD's energies favour large dipoles more than r²SCAN's do, so it probably exaggerates differences between layers. The slab's free faces can set its gap. The melt's height is fixed by an assumed volume for each oxide, which the added thickness mostly repeats.", "note": "This is one small glass. Its step scatters from glass to glass by 0.6 to 1.2 V, depending on the layer, so only the mean of many is a prediction. A state's shares are as the DFT code divides it among the atoms, and another division would give other shares.", "zero_of_the_shifts": "The blank only adds HfO₂ to HfO₂, which should shift nothing, yet its vacuum step lies 0.26 ± 0.05 V from that of the stack with no layer, for an unknown cause. So the zero of these shifts is unsure by about that much, and those from the blank were mostly more negative than the measured ones.", "threshold_shift_of_all_cells_V": {"mean": -0.286, "standard_error": 0.068, "cells": 128, "mean_from_the_stack_with_no_layer": -0.021}, "r2SCAN": {"vacuum_step_hafnia_less_silica_eV": -1.704, "slab_gap_eV": 4.186, "highest_filled_state_shares": {"O": 0.94, "Si": 0.0, "Hf": 0.04, "Zr": 0.01, "Y": 0.01}, "lowest_empty_state_shares": {"O": 0.4, "Si": 0.0, "Hf": 0.6, "Zr": 0.0, "Y": 0.0}, "threshold_shift_V": 0.365, "largest_force_left_eV_per_angstrom": 0.441, "dopants": {"Y": {"effective_coordination_number": 5.57, "oxygen_bond_angstrom": 2.298, "share_of_its_oxygens_on_Si": 0.33, "share_of_its_oxygens_on_Hf": 0.62}, "Zr": {"effective_coordination_number": 4.88, "oxygen_bond_angstrom": 2.077, "share_of_its_oxygens_on_Si": 0.4, "share_of_its_oxygens_on_Hf": 0.5}}, "Si_O_Si_bridges": 42, "oxygens_on_one_Si": 12, "O_O_bonds": 0}, "structure_from_the_learned_potentials": {"cell_angstrom": [10.5, 10.5, 30.0], "elements": "O Si O O O O Si O O O Si O O O Si O O Si O Si O Si O O O Si O Si Si O Si Si O O O O Si O O O O O Si O O O O O Si Si Si Si O O O O O O O O Si O O Si Si Si O O Si O Si O Hf O O O Hf Hf Hf O O O Hf Hf O O O Hf Hf O O Hf O O O O Hf O O Hf Hf Hf O O O O O O Hf O Hf O O O O O Hf O Hf Hf O Hf O Hf O O O O O O Hf O Hf O O O O O Hf Hf O O O O O Zr Zr O O O O Y O Y Y O Zr O O Zr O O O O O Y", "tags": "1010111101100101101110101000101111011100001000010010101001000001011011002222222111221221121211111221122211222111212121212121212122112212121112111111111111111111111111", "positions_angstrom": [[5.571, 1.572, 13.08], [9.276, 6.598, 9.191], [1.243, 10.091, 10.274], [2.996, 5.014, 5.474], [6.217, 10.433, 11.109], [8.421, 8.248, 12.754], [9.231, 4.129, 12.983], [9.814, 9.126, 14.897], [1.563, 6.036, 7.205], [8.668, 6.471, 10.688], [0.006, 0.144, 11.19], [9.256, 2.443, 7.759], [2.486, 1.594, 9.199], [9.228, 1.009, 16.115], [8.118, 1.306, 7.648], [8.932, 10.435, 10.756], [3.882, 5.842, 12.622], [5.619, 5.34, 8.745], [3.571, 0.596, 11.531], [2.713, 0.293, 10.151], [7.931, 3.225, 13.598], [3.418, 9.474, 7.728], [7.48, 2.158, 11.402], [8.483, 7.932, 8.673], [4.834, 9.514, 13.23], [4.455, 5.193, 6.177], [5.246, 6.572, 5.815], [1.819, 4.564, 6.542], [9.751, 9.999, 16.352], [4.248, 5.209, 7.835], [5.053, 0.243, 12.224], [0.548, 3.28, 10.707], [2.026, 7.428, 13.837], [9.727, 3.994, 11.437], [0.328, 7.123, 9.138], [6.45, 6.588, 12.209], [8.207, 8.856, 14.245], [1.819, 3.625, 11.621], [0.644, 3.569, 9.046], [4.739, 2.2, 7.891], [10.146, 8.079, 6.764], [4.772, 8.794, 7.153], [8.068, 6.76, 12.166], [6.522, 4.073, 8.226], [7.016, 1.912, 6.614], [3.622, 9.763, 9.331], [6.17, 6.789, 8.273], [8.481, 9.282, 17.053], [5.922, 2.996, 7.135], [5.887, 7.631, 6.9], [7.521, 0.765, 10.577], [8.675, 8.676, 7.247], [0.392, 9.994, 12.613], [8.685, 10.321, 7.296], [0.214, 1.735, 11.114], [0.257, 4.085, 6.439], [2.465, 3.141, 7.063], [8.745, 5.662, 13.146], [2.119, 8.528, 7.582], [7.323, 1.287, 9.062], [10.026, 3.853, 7.892], [3.101, 0.407, 6.995], [5.366, 3.873, 5.875], [5.29, 5.485, 11.904], [0.922, 7.451, 7.644], [6.657, 2.725, 12.667], [5.759, 4.032, 12.436], [9.201, 5.213, 8.292], [3.143, 6.239, 14.058], [5.215, 5.345, 10.293], [3.167, 1.871, 7.743], [7.318, 8.254, 6.41], [9.781, 2.46, 22.996], [8.426, 9.464, 24.457], [3.176, 5.96, 24.466], [8.426, 5.96, 24.458], [9.794, 5.959, 22.989], [7.125, 4.207, 24.095], [9.794, 9.461, 22.988], [9.498, 5.89, 20.844], [9.214, 7.247, 18.653], [6.784, 7.809, 18.762], [1.879, 7.71, 24.096], [7.131, 7.71, 24.088], [3.953, 2.511, 20.683], [8.368, 0.724, 22.506], [5.976, 2.462, 24.524], [7.215, 0.46, 16.506], [8.13, 7.66, 20.371], [3.118, 4.202, 22.515], [1.765, 6.0, 20.585], [1.872, 0.712, 24.103], [3.694, 2.566, 16.828], [4.346, 9.522, 20.831], [9.304, 4.037, 18.676], [6.956, 6.03, 20.571], [5.535, 9.432, 19.03], [0.724, 2.46, 24.526], [5.647, 4.208, 22.711], [3.06, 4.409, 20.426], [0.062, 2.475, 18.992], [4.542, 5.96, 22.994], [0.398, 4.208, 22.713], [5.986, 5.965, 24.516], [4.184, 7.792, 18.89], [1.191, 5.685, 17.334], [3.13, 7.712, 22.512], [5.646, 0.714, 22.712], [4.53, 2.462, 23.003], [7.022, 2.408, 20.512], [3.114, 0.636, 20.393], [4.293, 5.999, 20.845], [5.987, 9.459, 24.518], [9.472, 0.707, 18.901], [5.657, 7.712, 22.7], [6.986, 9.488, 20.559], [7.125, 0.713, 24.095], [6.94, 2.407, 16.572], [4.541, 9.462, 22.996], [0.398, 9.64, 19.287], [3.168, 2.463, 24.484], [2.838, 7.74, 20.387], [8.369, 4.201, 22.507], [7.996, 4.208, 20.345], [0.735, 5.964, 24.52], [1.255, 7.847, 19.027], [3.175, 9.463, 24.468], [1.816, 9.559, 20.723], [0.398, 0.714, 22.712], [3.117, 0.724, 22.517], [7.81, 7.042, 16.928], [0.677, 9.836, 17.057], [1.873, 4.207, 24.102], [8.418, 2.462, 24.475], [4.091, 0.442, 18.64], [0.408, 7.711, 22.703], [3.141, 9.446, 15.496], [8.381, 7.712, 22.502], [8.036, 0.727, 20.364], [5.532, 6.073, 18.952], [9.558, 9.353, 20.778], [0.734, 9.458, 24.519], [4.313, 6.868, 14.981], [9.654, 2.478, 20.841], [0.85, 2.814, 16.946], [4.973, 8.705, 15.071], [2.413, 4.22, 16.997], [6.542, 4.296, 18.908], [1.503, 3.826, 19.32], [8.79, 5.508, 16.314], [7.374, 10.215, 14.52], [1.841, 2.964, 13.651], [1.77, 0.92, 14.584], [8.99, 3.463, 16.101], [2.528, 0.761, 16.78], [7.313, 7.777, 15.068], [1.454, 9.389, 14.185], [6.76, 0.605, 18.57], [6.076, 6.168, 17.055], [0.288, 5.971, 19.077], [5.651, 9.61, 16.769], [1.546, 0.954, 19.09], [2.632, 4.807, 14.803], [3.892, 4.674, 18.538], [10.328, 3.669, 14.084], [5.463, 2.563, 18.336]]}, "structure_after_r2SCAN": {"cell_angstrom": [10.5, 10.5, 30.0], "elements": "O Si O O O O Si O O O Si O O O Si O O Si O Si O Si O O O Si O Si Si O Si Si O O O O Si O O O O O Si O O O O O Si Si Si Si O O O O O O O O Si O O Si Si Si O O Si O Si O Hf O O O Hf Hf Hf O O O Hf Hf O O O Hf Hf O O Hf O O O O Hf O O Hf Hf Hf O O O O O O Hf O Hf O O O O O Hf O Hf Hf O Hf O Hf O O O O O O Hf O Hf O O O O O Hf Hf O O O O O Zr Zr O O O O Y O Y Y O Zr O O Zr O O O O O Y", "tags": "1010111101100101101110101000101111011100001000010010101001000001011011002222222111221221121211111221122211222111212121212121212122112212121112111111111111111111111111", "positions_angstrom": [[5.515, 1.689, 13.103], [9.276, 6.598, 9.191], [1.212, 10.217, 10.276], [2.996, 5.014, 5.474], [6.301, 10.532, 11.198], [8.532, 8.391, 12.43], [9.166, 4.237, 12.83], [9.836, 9.321, 14.676], [1.563, 6.036, 7.205], [8.608, 6.412, 10.626], [0.095, 0.356, 11.282], [9.256, 2.443, 7.759], [2.486, 1.594, 9.199], [9.336, 1.463, 15.721], [8.118, 1.306, 7.648], [9.008, 10.874, 10.872], [3.854, 6.164, 12.411], [5.619, 5.34, 8.745], [3.627, 0.58, 11.528], [2.736, 0.306, 10.164], [7.85, 3.398, 13.447], [3.418, 9.474, 7.728], [7.209, 2.421, 11.265], [8.483, 7.932, 8.673], [4.957, 9.559, 13.311], [4.455, 5.193, 6.177], [5.246, 6.572, 5.815], [1.819, 4.564, 6.542], [9.814, 10.446, 15.963], [4.248, 5.209, 7.835], [5.093, 0.282, 12.287], [0.595, 3.443, 10.691], [1.984, 7.586, 13.678], [9.649, 3.992, 11.301], [0.328, 7.123, 9.138], [6.451, 6.708, 12.158], [8.341, 9.216, 13.817], [1.793, 4.038, 11.539], [0.644, 3.569, 9.046], [4.739, 2.2, 7.891], [10.146, 8.079, 6.764], [4.772, 8.794, 7.153], [8.063, 6.869, 12.068], [6.522, 4.073, 8.226], [7.016, 1.912, 6.614], [3.622, 9.763, 9.331], [6.17, 6.789, 8.273], [8.521, 9.799, 16.679], [5.922, 2.996, 7.135], [5.887, 7.631, 6.9], [7.5, 0.969, 10.62], [8.675, 8.676, 7.247], [0.447, 10.139, 12.653], [8.685, 10.321, 7.296], [0.548, 1.924, 11.374], [0.257, 4.085, 6.439], [2.465, 3.141, 7.063], [8.75, 5.79, 13.064], [2.119, 8.528, 7.582], [7.323, 1.287, 9.062], [10.026, 3.853, 7.892], [3.101, 0.407, 6.995], [5.366, 3.873, 5.875], [5.262, 5.635, 11.864], [0.922, 7.451, 7.644], [6.505, 2.904, 12.627], [5.571, 4.206, 12.556], [9.201, 5.213, 8.292], [3.059, 6.372, 13.824], [5.255, 5.335, 10.286], [3.167, 1.871, 7.743], [7.318, 8.254, 6.41], [10.086, 2.87, 22.485], [8.731, 9.874, 23.945], [3.48, 6.37, 23.955], [8.73, 6.369, 23.946], [10.099, 6.369, 22.478], [7.429, 4.617, 23.584], [10.098, 9.871, 22.476], [9.801, 6.294, 20.268], [9.693, 8.028, 18.255], [7.118, 8.184, 18.351], [2.184, 8.119, 23.585], [7.436, 8.12, 23.576], [4.262, 2.893, 20.204], [8.672, 1.134, 21.995], [6.281, 2.872, 24.013], [7.276, 0.901, 15.908], [8.447, 8.098, 19.921], [3.422, 4.612, 22.004], [2.07, 6.387, 20.008], [2.176, 1.122, 23.592], [4.005, 2.888, 16.424], [4.628, 9.921, 20.348], [9.6, 4.332, 18.115], [7.274, 6.41, 20.078], [5.857, 9.878, 18.576], [1.028, 2.87, 24.014], [5.951, 4.618, 22.2], [3.355, 4.776, 19.922], [0.398, 2.791, 18.408], [4.846, 6.37, 22.482], [0.703, 4.617, 22.202], [6.291, 6.375, 24.005], [4.535, 8.218, 18.407], [1.469, 5.956, 16.894], [3.435, 8.122, 22.0], [5.95, 1.124, 22.2], [4.834, 2.871, 22.491], [7.283, 2.881, 19.96], [3.356, 1.01, 19.911], [4.61, 6.405, 20.324], [6.292, 9.868, 24.006], [9.779, 1.037, 18.407], [5.961, 8.122, 22.188], [7.307, 9.927, 20.083], [7.429, 1.123, 23.584], [6.993, 2.835, 16.104], [4.846, 9.872, 22.484], [0.635, 9.908, 18.784], [3.472, 2.873, 23.973], [3.174, 8.14, 19.872], [8.673, 4.611, 21.996], [8.326, 4.615, 19.794], [1.039, 6.374, 24.009], [1.711, 8.24, 18.418], [3.48, 9.873, 23.956], [2.083, 9.89, 20.223], [0.702, 1.124, 22.201], [3.421, 1.134, 22.006], [8.043, 7.683, 16.516], [0.8, 10.163, 16.515], [2.178, 4.617, 23.591], [8.723, 2.872, 23.964], [4.409, 0.857, 18.23], [0.713, 8.121, 22.192], [3.232, 9.453, 15.498], [8.686, 8.122, 21.991], [8.344, 1.184, 19.843], [5.828, 6.468, 18.492], [9.863, 9.768, 20.341], [1.038, 9.867, 24.008], [4.144, 6.778, 14.946], [9.915, 2.855, 20.303], [1.248, 3.05, 16.474], [5.016, 8.558, 15.116], [2.728, 4.492, 16.511], [6.929, 4.79, 18.251], [1.853, 4.043, 18.89], [9.039, 6.12, 16.114], [7.717, 10.683, 13.967], [1.728, 3.018, 13.451], [2.094, 1.019, 14.318], [8.907, 4.013, 15.884], [2.857, 1.043, 16.422], [7.355, 8.243, 14.67], [1.567, 9.497, 14.222], [7.05, 1.062, 18.089], [6.184, 6.952, 16.53], [0.604, 6.475, 18.534], [5.834, 10.001, 16.381], [1.827, 1.218, 18.555], [2.565, 4.888, 14.411], [4.248, 5.045, 18.075], [10.252, 3.829, 13.948], [5.722, 2.981, 17.962]]}, "run_times": ["melt and quench of 2 cells with the learned potential PET-MAD, 64 runs (166 atoms): 2,063 to 6,118 s each on 4 vCPUs (AMD EPYC, Intel Xeon).", "r²SCAN relaxation, 128 runs (166 atoms): 125 to 1,102 s each on 16 vCPUs (AMD EPYC, Intel Xeon).", "HSE06 single point, 4 runs (166 atoms): 423 to 1,475 s each on 16 vCPUs (AMD EPYC, Intel Xeon)."]}